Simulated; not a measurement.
{"formula": "Ca2CuP", "space_group": "Amm2", "property": "relaxed structure and formation energy", "method": {"name": "r²SCAN", "program": "dft", "known_error": "On compounds other than oxides and halides in our tests, it missed measured formation enthalpies by 0.06 eV per atom and volumes by 1.6% on average. Its competing phases and elements may have used any of our builds. Put on one zero, their energies agreed within 0.13 meV per atom in nine of ten, but about one magnetic run in fifty ended in another state."}, "notes": ["A learned potential took the relaxation's first steps, and DFT finished it. No distortion of lower symmetry was looked for, except any that an order of spins or orbitals brings, so the crystal may be unstable against one.", "The hull is built from a list of measured and predicted phases of these elements, in the same method. Most of those were relaxed by a learned potential and then loosely by DFT, which in a few left the potential's cell as it was.", "In our tests the cohesive energies of 22 transition metals missed by 0.4 eV per atom on average, and a compound carries its elements' errors in proportion.", "The states at the Fermi level are averaged over about 0.1 eV.", "A label such as Ca1 counts that element's sites, in the structure's order.", "The formation energy is relative to fcc Ca, fcc Cu and black P (measured enthalpies usually start from red P or else from white P, which lies higher).", "Our list of phases has no other structure of this formula, so none was compared."], "structure": {"cell": {"a": 4.065, "b": 4.074, "c": 10.774}, "sites": [["Ca", "2a", 0, 0, 0], ["Ca", "2b", 0.5, 0, 0.281], ["Cu", "2a", 0, 0, 0.6976], ["P", "2b", 0.5, 0, 0.5718]], "relaxed_in": "r²SCAN", "before_relaxation": {"source": "a calculated one from the Alexandria database", "space_group": "Amm2", "cell": {"a": 4.085, "b": 4.104, "c": 10.794}, "sites": [["Ca", "2a", 0, 0, 0], ["Ca", "2b", 0.5, 0, 0.282], ["Cu", "2a", 0, 0, 0.698], ["P", "2b", 0.5, 0, 0.5722]]}}, "values": {"formation_energy_eV_per_atom": -0.768, "energy_above_hull_meV_per_atom": 114, "cohesive_energy_eV_per_atom": 3.63, "band_gap_eV": 0.0, "states_at_fermi_level_per_eV_per_atom": 0.33, "unenhanced_sommerfeld_coefficient_mJ_per_K2_per_mol_of_atoms": 0.78, "density_g_per_cm3": 3.25, "volume_Å3_per_atom": 22.3, "magnetic_order": "none", "dimensions_of_bonding": 3, "is_polar": true, "nearest_neighbours_Å": {"Cu–P": 2.44, "Ca–Cu": 2.95}, "neighbours": {"Ca1": "3 Cu (2 at 2.95 and 1 at 3.26 Å), 4 P at 2.98 Å and 6 Ca (2 at 3.65 and 4 at 3.72 Å)", "Ca2": "4 Cu at 3.01 Å, 3 P (2 at 3.04 and 1 at 3.13 Å) and 6 Ca (2 at 3.65 and 4 at 3.72 Å)", "Cu": "2 P at 2.44 Å (113° apart) and 7 Ca (2 at 2.95, 4 at 3.01 and 1 at 3.26 Å)", "P": "2 Cu at 2.44 Å (113° apart) and 7 Ca (4 at 2.98, 2 at 3.04 and 1 at 3.13 Å)"}, "lowest_mixture_of_other_formulas": [{"formula": "Ca5P3", "space_group": "P6_3/mcm", "share_of_atoms": 0.667, "formation_energy_eV_per_atom": -1.267, "structure_is_by_analogy": true}, {"formula": "CaCu5", "space_group": "P6/mmm", "share_of_atoms": 0.25, "formation_energy_eV_per_atom": -0.115, "structure_is_from": "the Materials Project"}, {"formula": "CaCu", "space_group": "P2_1/m", "share_of_atoms": 0.083, "formation_energy_eV_per_atom": -0.108, "structure_is_from": "the Materials Project"}], "energy_above_that_mixture_meV_per_atom": 114}, "notes_on_the_results": {"notes": ["Through its 4 P, Ca1 shares edges with 6 Ca, and corners with 12 Ca (Ca–P–Ca 75 to 150°). Through its 3 P, Ca2 shares edges with 2 Ca, and corners with 14 Ca (Ca–P–Ca 75 to 138°). That count leaves out Cu.", "No moments survive from a start with parallel spins."]}, "run_times": {"relaxation_and_ground_state": ["The learned potential PET-MAD, first guess at the structure, which DFT may not use (4 atoms): 10 s on 4 vCPUs (Intel Xeon).", "r²SCAN single point, 3 runs (4 atoms): from 6 s (420 k-points, light settings) to 10 s (420 k-points, spin-polarised, light settings) on 4 vCPUs (AMD EPYC), summing to 26 s.", "r²SCAN relaxation (4 atoms, 400 k-points, 6 steps): 11 s on 4 vCPUs (AMD EPYC).", "r²SCAN relaxation (4 atoms, 2,304 k-points, 3 steps): 15 s on 16 vCPUs (AMD EPYC).", "r²SCAN single point with band energies (4 atoms, 480 k-points, bands at 375 k-points): 17 s on 4 vCPUs (AMD EPYC).", "Together these used 8.3 vCPU-minutes."]}}